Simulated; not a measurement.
{"formula": "BaCu2GeS4", "space_group": "P3_121", "property": "the gap in a hybrid whose share of exact exchange follows the crystal's screening", "method": {"name": "a dielectric-dependent hybrid, starting from the crystal as relaxed in r²SCAN", "program": "dft", "run_in": "DD-r²SCANH with spin–orbit coupling", "in_general": "DD-r²SCANH is r²SCAN with a share 1/ε∞ of exact exchange at every range. Elements beyond Ni bring spin–orbit coupling, except beside some lanthanides. Zero-point motion, narrowing wide gaps by up to 1 eV, is omitted. Allowing for both, over 39 solids (Riemelmoser et al., 2026, Nat. Commun. 17, 8323) its mean error was 0.1 eV for gaps under 4.5 eV and 0.4 above. HSE06 rivals it only below 2 eV. The DFT code gives the permittivity and the levels, and our own scripts find the band edges among them.", "caveats": ["This hybrid has no fitted number, but its authors chose r²SCAN as its base by agreement with measured band gaps, and this crystal may have been among those compared."]}, "notes": ["The DFT code calculated the crystal as relaxed in r²SCAN, with no atom moved, in the dielectric-dependent hybrid DD-r²SCANH, which here is r²SCAN with 14.2% exact exchange at every range."], "values": {"band_gap_by_DD-r²SCANH_in_eV": 2.48, "excess_of_the_least_direct_gap_over_the_band_gap_by_DD-r²SCANH_in_eV": 0.01, "electronic_permittivity_by_r²SCAN": 7.04}, "structure": {"cell": {"a": 6.229, "c": 15.446}, "sites": [["Ba", "3a", 0.4318, 0, "1/3"], ["Cu", "6c", 0.0684, 0.4218, 0.4221], ["Ge", "3b", 0.2886, 0, "5/6"], ["S", "6c", 0.0461, 0.5306, 0.0528], ["S", "6c", 0.0944, 0.7632, 0.498]], "relaxed_in": "r²SCAN", "starting_structure": "a measured one from the Crystallography Open Database"}, "notes_on_the_results": {"notes": ["That share is the inverse of the electronic permittivity, which by perturbation theory in r²SCAN is 7.04, the mean of the principal values 7.02, 7.04 and 7.04.", "Band gap in DD-r²SCANH, with spin–orbit coupling: 2.48 eV, indirect, from a point near k = (0, 0, 0.19) to K. The least direct gap is 2.49 eV, at Γ. Without the coupling the band gap is 2.50 eV. The change that the coupling makes was found on a coarser k-mesh. Here k is in the reciprocal axes of the conventional cell."], "on_the_method": {"caveats": ["It was published in P3₁, but has P3₁21 within 0.1 Å."]}}, "run_times": {"this_calculation": ["r²SCAN DFPT permittivity and Born charges with their ground state (24 atoms, 50 k-points, further k-points of its own for the field's response): 6 s on one H100 GPU.", "r²SCAN-based global hybrid single point with band energies, 2 runs (24 atoms): 95 s (9 k-points, bands at 5 k-points) and 3.4 min (36 k-points, bands at 4 k-points) on 16 vCPUs (AMD EPYC).", "r²SCAN+SOC single point with band energies (24 atoms, 36 k-points, with a search for the band edges over many further k-points): 35 s on 16 vCPUs (AMD EPYC).", "r²SCAN-based global hybrid+SOC single point with band energies (24 atoms, 9 k-points, bands at 1 k-point): 5.7 min on 32 vCPUs (Intel Xeon).", "Together these used 4.5 vCPU-hours and 6 s of an H100."]}}